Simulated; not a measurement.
{"formula": "Sc13Ga2", "space_group": "P-1", "property": "magnetic ground state among collinear orders", "method": {"name": "r²SCAN", "program": "dft", "known_error": "On metals with no moment on V to Ni or in an f shell in our tests, it told rightly whether a magnet has a net moment or is an antiferromagnet in 4 of 7, gave moments to 7 of 18 that have no magnetic order, and made weak magnets' moments several times too large. Its competing phases and elements may have used any of our builds. Put on one zero, their energies agreed within 0.13 meV per atom in nine of ten, but about one magnetic run in fifty ended in another state."}, "notes": ["The moments are spins alone, and a site's is that within a sphere whose radius is about 0.4 of its atom's shortest bond.", "A label such as Sc2 counts that element's sites, in the structure's order.", "The polarisation is averaged over about 0.1 eV."], "caution": "Some of these results are doubtful; see the notes after them.", "values": {"magnetic_order": "ferrimagnetic", "kind_of_order_is_decided_in_this_method": false, "net_moment_μB_per_formula_unit": 0.74, "magnetisation_T": 0.024, "site_moments_μB": {"Sc2": [0.12, -0.12], "Sc4": [0.23, -0.06], "Sc5": [0.3, -0.3], "Sc6": [0.19, 0.04], "Sc7": [0.09, -0.09]}, "spin_polarisation_at_fermi_level_percent": 0, "list_of_orders": [{"order": "the ground state's order (spins opposed in all of the Sc5–Sc5 pairs at 3.11 Å, all of the Sc4–Sc5 pairs at 3.12 Å and all of the Sc5–Sc6 pairs at 3.41 Å)", "energy_meV_per_magnetic_atom": -5.0}, {"order": "spins opposed in all of the Sc5–Sc5 pairs at 3.11 Å, all of the Sc4–Sc5 pairs at 3.12 Å and all of the Sc4–Sc4 pairs at 4.72 Å", "energy_meV_per_magnetic_atom": -3.7}, {"order": "spins opposed in none of the Sc5–Sc5 pairs at 3.11 Å, none of the Sc4–Sc5 pairs at 3.12 Å, none of the Sc5–Sc6 pairs at 3.41 Å, none of the Sc4–Sc4 pairs at 4.72 Å and all of the Sc4–Sc6 pairs at 5.50 Å", "energy_meV_per_magnetic_atom": -3.1}, {"order": "parallel spins", "energy_meV_per_magnetic_atom": 0}]}, "structure": {"cell": {"a": 6.103, "b": 7.802, "c": 8.349, "alpha": 63.91, "beta": 89.32, "gamma": 79.74}, "sites": [["Sc", "1a", 0, 0, 0], ["Sc", "2i", 0.0369, 0.5039, 0.6999], ["Sc", "2i", 0.2311, 0.0076, 0.5768], ["Sc", "2i", 0.2539, 0.2036, 0.1595], ["Sc", "2i", 0.2755, 0.6457, 0.9653], ["Sc", "2i", 0.4415, 0.1709, 0.8191], ["Sc", "2i", 0.4756, 0.3952, 0.383], ["Ga", "2i", 0.1609, 0.7765, 0.3557]], "relaxed_in": "r²SCAN", "starting_structure": "a calculated one from the Alexandria database"}, "ground_state": {"method": "r²SCAN", "program": "dft", "energy_above_hull_meV_per_atom": 104}, "notes_on_the_results": {"notes": ["By their coarse meshes of k-points, the list's energies can be several meV off.", "The magnetic order is undecided, since the lowest states are too close to rank with confidence. One of them has opposed spins and no net moment, and the values are for another. Spins are opposed in all of the Sc5–Sc5 pairs at 3.11 Å and in all of the Sc4–Sc5 pairs at 3.13 Å. DFT often gives a metal weak moments that the real one lacks, so this one's may not be real.", "This is the lowest state found from 48 collinear starts. The list's distances and energies, per magnetic atom, are from rougher runs with fewer k-points, on the structure relaxed from parallel spins. With the two compared states relaxed and with the full k-points, this state lies 8.4 meV per magnetic atom below parallel spins. The list leaves out further states, from −1.0 up. The atoms that count as magnetic here are 31% of the Sc."]}}